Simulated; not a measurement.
{"formula": "CaZrO3", "space_group": "Pnma", "property": "relaxed structure and ground state", "method": {"name": "HSEsol", "program": "dft", "in_general": "The crystal is relaxed with density functional theory in a plane-wave PAW code, using HSEsol, a hybrid of PBEsol with a quarter of exact exchange at short range, with spin. DFT starts from a learned potential's guess (PET-MAD or PET-OMat) where that lies near the starting structure, and from the starting structure too where the guess goes far. A few collinear magnetic orders are tried wherever a moment survives, and the relaxation keeps the starting symmetry unless such an order lowers it. All this is at 0 K, for perfectly ordered crystals, without zero-point energy, spin–orbit coupling, a Hubbard U or long-range dispersion forces. Here r²SCAN relaxes each crystal first and searches its magnetic orders. HSEsol then relaxes it again on a coarser k-mesh, and its energy is corrected to the usual mesh by the change that r²SCAN shows between the two. In HSE06, where we tested it, that leaves an error of about 2 meV per atom in an insulator, and up to 20 in a metal. Where both functionals give a crystal no moments and a gap of over 0.15 eV, and r²SCAN shows that the coarser mesh displaces its structure, that is corrected in the same way.", "caveats": ["HSEsol keeps HSE06's screening length, which HSE06's authors chose partly by its agreement with 13 solids' measured band gaps, and this crystal may have been among them."]}, "structure": {"cell": {"a": 5.718, "b": 7.942, "c": 5.532}, "sites": [["Ca", "4c", 0.0512, 0.25, 0.4861], ["Zr", "4a", 0, 0, 0], ["O", "4c", 0.4583, 0.25, 0.6075], ["O", "8d", 0.2006, 0.5573, 0.6981]], "relaxed_in": "HSEsol", "starting_structure": "a measured one from the Crystallography Open Database", "before_relaxation": {"space_group": "Pnma", "cell": {"a": 5.759, "b": 8.007, "c": 5.583}, "sites": [["Ca", "4c", 0.0495, 0.25, 0.4878], ["Zr", "4a", 0, 0, 0], ["O", "4c", 0.4599, 0.25, 0.6044], ["O", "8d", 0.2, 0.5554, 0.6976]]}}, "values": {"volume_Å3_per_atom": 12.56, "density_g_per_cm3": 4.74, "formation_energy_eV_per_atom": -3.514, "band_gap_eV": 5.67, "least_direct_gap_eV": 5.67, "magnetic_order": "none"}, "measured": ["Measured at an unlisted temperature: a = 5.759 Å, b = 8.007 Å and c = 5.583 Å (Levin et al., Journal of Solid State Chemistry 175, 170, 2003; COD 1532747). The relaxed volume is 2.4% smaller. In the measured cell, the relaxed fractional coordinates put every atom within 0.02 Å of its measured place."], "notes_on_the_results": {"notes": ["Relaxed CaZrO₃: space group Pnma, 20 atoms in the primitive cell, 12.56 Å³ per atom, 4.74 g/cm³", "Neighbours: Ca has 8 O at 2.31 to 2.84 Å [1 more O at 3.33 Å]. Zr has 6 O (4 at 2.08 and 2 at 2.09 Å) [ZrO₆ octahedron]. O1 has 2 Zr at 2.09 Å (144° apart) and 2 Ca at 2.31 and 2.42 Å. O2 has 2 Zr at 2.08 Å (146° apart) and 3 Ca (1 at 2.34, 1 at 2.63 and 1 at 2.84 Å). The shortest Ca–Zr distance is 3.25 Å, Ca–Ca 3.87 Å and Zr–Zr 3.97 Å.", "Formation energy: −3.514 eV per atom, from fcc Ca (space group Fm-3m), ω-Zr (space group P6/mmm; HSEsol puts this form 12 meV per atom lower than hcp Zr) and O₂ molecules.", "Magnetism: no moments.", "r²SCAN had relaxed the crystal to 12.90 Å³ per atom.", "Band gap (HSEsol): 5.67 eV, direct, at Γ. On this structure r²SCAN's gap is 4.67 eV, and direct."]}, "run_times": {"this_calculation": ["r²SCAN single point, 4 runs (20 atoms): from 8 s (36 k-points, spin-polarised) to 23 s (150 k-points) on 4 vCPUs, summing to 59 s.", "r²SCAN relaxation (20 atoms, 36 k-points, 4 steps): 6 s on 16 vCPUs (AMD EPYC).", "HSEsol relaxation (20 atoms, 18 k-points, 6 steps): 3.4 min on 16 vCPUs (AMD EPYC).", "r²SCAN single point with band energies (20 atoms, 36 k-points, bands at 70 k-points): 10 s on 16 vCPUs (AMD EPYC).", "r²SCAN single point with band energies (20 atoms, 36 k-points, bands at 9 k-points): 7 s on 4 vCPUs (AMD EPYC).", "HSEsol single point with band energies (20 atoms, 24 k-points, bands at 1 k-point): 39 s on 16 vCPUs (AMD EPYC).", "Together these used 73 vCPU-minutes."]}}